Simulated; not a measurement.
{"formula": "Ca2Pt3Zn", "space_group": "R-3m", "property": "phonon-limited electrical resistivity", "method": {"name": "Harmonic phonons and their coupling to the electrons by linear response in PBEsol, with spin–orbit coupling, and then the Boltzmann equation, whose result our own script scales to the converged plasma energy", "program": "dft", "known_error": "In our tests on 16 heavy metals it gave 0.6 to 1.3 times the measured resistivities, and typically 0.85 times."}, "notes": ["The mesh of phonons stands for a supercell 12 Å wide. The electrons' smearing of 0.4 eV, with which the phonons were calculated, can hide a weak charge-density wave. For the sums over the Fermi surface, the phonons and their coupling were interpolated onto a much denser mesh.", "The resistivity that is given without an axis is the inverse of the conductivity's mean over directions, the mean free path is a mean too, and the plasma energy a root mean square.", "In our tests on 19 superconductors, which were without spin–orbit coupling, λ in PBEsol missed the value inferred from experiment by a factor of 1.4 on average.", "It's in PBEsol since we don't run r²SCAN's linear response with spin–orbit coupling."], "caution": "Some of these results are doubtful; see the notes after them.", "values": {"resistivity_300K_microohm_cm": 18, "resistivity_by_axis_300K_microohm_cm": {"a": 24, "c": 12}, "resistivity_rise_300K_percent_per_K": 0.35, "resistivity_77K_microohm_cm": 3.4, "resistivity_of_8nm_wire_along_best_of_three_axes_300K_microohm_cm": 29, "current_weighted_mean_free_path_300K_nm": 13, "drude_lifetime_300K_fs": 22, "electronic_thermal_conductivity_by_wiedemann_franz_300K_W_per_m_K": 41, "plasma_energy_eV": 3.5, "plasma_energy_by_axis_eV": {"a": 3.1, "c": 4.1}, "root_mean_square_fermi_speed_1e6_m_per_s": 0.52, "states_of_both_spins_at_fermi_level_per_eV_per_atom": 0.31, "electron_phonon_coupling_lambda": 0.19, "transport_electron_phonon_coupling": 0.2, "phonon_energy_below_which_half_of_the_transport_coupling_lies_meV": 12, "phonon_energy_below_which_half_of_the_resistivity_at_77K_lies_meV": 11}, "structure": {"cell": {"a": 5.56, "c": 12.343}, "sites": [["Ca", "6c", 0, 0, 0.3746], ["Pt", "9d", 0.5, 0, 0.5], ["Zn", "3a", 0, 0, 0]], "relaxed_in": "r²SCAN", "starting_structure": "a calculated one from the Alexandria database"}, "ground_state": {"method": "r²SCAN", "program": "dft", "energy_above_hull_meV_per_atom": 0, "magnetic_order": "none"}, "notes_on_the_results": {"notes": ["The values aren't for the structure given, but for the one to which it relaxes again in PBEsol without spin–orbit coupling, where its volume is 1.9% smaller.", "In μΩ cm, the resistivity is 1207 times the transport coupling, λ_tr, over the square of the plasma energy in eV, times 0.97 for how fully 300 K excites the phonons, and times 0.95 for the rest: the current favours the states that scatter least, and the bands change within kT of the Fermi level. The rise with temperature and the value at 77 K are by Ziman's formula, which at 77 K lay 10 to 80% above the full Boltzmann equation in our tests.", "The wire is a square one along c, the best of three directions at right angles, whose walls scatter every electron diffusely. Wires in other directions may differ: in our two tests on cubic metals, they gave up to 7% more in NiAl, and about twice as much in ReO₃.", "The mean free path isn't scaled to the converged plasma energy, and its convergence with the mesh for the Fermi surface wasn't checked. With an eighth of the points on the mesh for the Fermi surface, the resistivity comes out within 1%, and the wire's differs by under 1%. The full mesh's density of states is within 3% of the converged one. The phonons' own mesh wasn't refined. At q = (0, 0, 1.5) and q = (0.5, 0, 0.5) in the reciprocal axes of the cell that is given, where a distortion would double the primitive cell, the phonons are merely interpolated, so an instability there could be missed."]}, "run_times": {"this_property": ["PBEsol single point, 2 runs (6 atoms): 4 s (80 k-points) and 12 s (1,024 k-points) on 4 vCPUs (Intel Xeon).", "PBEsol relaxation (6 atoms, 7×7×7 k-mesh, 6 steps): 11 s on 4 vCPUs (Intel Xeon).", "PBEsol+SOC DFPT electron–phonon coupling with its ground state, Boltzmann resistivity and Eliashberg equations (6 atoms, 432 k-points, 16-point q-mesh, 8,192-point fine k- and q-mesh): 79 min on 60 vCPUs (Intel Xeon).", "Together these used 79 vCPU-hours."]}}